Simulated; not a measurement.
{"formula": "Ca3Rh6P5", "space_group": "Pmmn", "property": "Bader charges", "method": {"name": "r²SCAN, with Bader's analysis of the density", "program": "our DFT code", "known_error": "In our tests on over 100 crystals, our DFT code's and VASP's mean charges of an element differed by 0.01 e in the median, and by about 0.3 e at most, in perchlorates, where our DFT code's match a calculation with all the electrons."}, "notes": ["Sites are numbered by element in the order of the structure's list, and are given only where an element's atoms differ by 0.05 e or more.", "A Bader charge is not an oxidation state: in a salt it's usually smaller, and in an alloy it also counts how the atoms share the space.", "Our own script averages the atoms' charges, and gives any maximum of the density on a bond between two like atoms of a non-metal or metalloid to those atoms.", "Electrons between the atoms, as in an electride, count as an atom's unless the density has a maximum there."], "values": {"mean_charges_e": {"Ca": 1.39, "Rh": -0.32, "P": -0.45}, "charges_of_unlike_sites_e": {"Rh1": -0.45, "Rh2": -0.31, "Rh3": -0.26, "Rh4": -0.32, "P1": -0.55, "P2": -0.42, "P3": -0.43}, "mean_basin_volumes_Å3": {"Ca": 12.4, "Rh": 17.4, "P": 17.3}}, "structure": {"origin_choice": 2, "cell": {"a": 3.83, "b": 12.161, "c": 9.802}, "sites": [["Ca", "2a", 0.25, 0.25, 0.234], ["Ca", "4e", 0.25, 0.602, 0.2511], ["Rh", "2b", 0.25, 0.75, 0.0101], ["Rh", "2b", 0.25, 0.75, 0.5273], ["Rh", "4e", 0.25, 0.0815, 0.4842], ["Rh", "4e", 0.25, 0.5466, 0.898], ["P", "2a", 0.25, 0.25, 0.6035], ["P", "4e", 0.25, 0.1289, 0.9834], ["P", "4e", 0.25, 0.5722, 0.6566]], "relaxed_in": "r²SCAN", "starting_structure": "a calculated one from the Alexandria database"}, "ground_state": {"method": "r²SCAN", "program": "our DFT code", "energy_above_hull_meV_per_atom": 54, "magnetic_order": "none"}, "run_times": {"this_property": ["Our DFT code, r²SCAN single point with Bader charges (28 atoms, 216 k-points): 67 s on 16 vCPUs (Intel Xeon)."]}}